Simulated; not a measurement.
{"formula": "RbHSO4", "space_group": "Pc", "property": "point defect", "of": {"defect": "K on Rb's site", "site": ["Rb", "2a", 0.5001, 0.1557, 0.7511]}, "method": {"name": "r²SCAN supercell at one k-point, searched from several starting structures in PBEsol, corrected for its size, and set against HSE06's band edges", "program": "VASP 6.6.1, with our DFT code for the band edges and the permittivity, and pydefect 0.10.1 for the correction"}, "notes": ["An electron that might trap itself beside it wasn't sought. Only the nearest neighbours are listed, so longer bonds may be left out.", "The remaining notes are on the crystal's structure and ground state.", "The gap in r²SCAN is typically 20 to 30% too narrow, by our tests."], "caution": "Some of these results are doubtful; see the notes after them.", "structure": {"cell": {"a": 14.347, "b": 4.585, "c": 14.774, "beta": 120.9}, "sites": [["Rb", "2a", 0, 0.0139, 0], ["Rb", "2a", 0.2508, 0.4184, 0.3296], ["Rb", "2a", 0.5001, 0.1557, 0.7511], ["Rb", "2a", 0.7466, 0.4088, 0.579], ["H", "2a", 0.0035, 0.4313, 0.3046], ["H", "2a", 0.246, 0.0214, 0.0222], ["H", "2a", 0.4974, 0.4032, 0.0653], ["H", "2a", 0.7553, 0.0144, 0.2772], ["S", "2a", 0.2527, 0.4548, 0.0855], ["S", "2a", 0.4991, 0.0201, 0.9874], ["S", "2a", 0.7475, 0.4455, 0.3338], ["S", "2a", 0.997, 0.0084, 0.743], ["O", "2a", 0.0398, 0.2364, 0.3313], ["O", "2a", 0.0908, 0.0946, 0.7362], ["O", "2a", 0.1567, 0.4726, 0.5906], ["O", "2a", 0.215, 0.2211, 0.9947], ["O", "2a", 0.2911, 0.2993, 0.5492], ["O", "2a", 0.3397, 0.3263, 0.1823], ["O", "2a", 0.4004, 0.0961, 0.8892], ["O", "2a", 0.4972, 0.1922, 0.0797], ["O", "2a", 0.5011, 0.2828, 0.5177], ["O", "2a", 0.5973, 0.1054, 0.9883], ["O", "2a", 0.6596, 0.3179, 0.3426], ["O", "2a", 0.7105, 0.3031, 0.7617], ["O", "2a", 0.7831, 0.2167, 0.2775], ["O", "2a", 0.8438, 0.4912, 0.9354], ["O", "2a", 0.9096, 0.1176, 0.146], ["O", "2a", 0.9586, 0.2433, 0.7838]], "relaxed_in": "r²SCAN", "starting_structure": "a calculated one from the Materials Project"}, "values": {"stable_charges": null, "transition_levels": null, "formation_energy_with_fermi_level_at_valence_band_top_eV": null, "formation_energy_with_fermi_level_in_mid_gap_eV": null}, "ground_state": {"method": "r²SCAN", "program": "our DFT code", "energy_above_hull_meV_per_atom": 0, "magnetic_order": "none"}, "notes_on_the_results": {"notes": ["Charges from +2 to −2 were calculated, in a supercell of 112 atoms whose images lie 9.2 Å apart. There, at one mean-value k-point, away from Γ, VASP relaxed 17 defect structures with PBEsol, and then, with r²SCAN, the best at each charge that the defect held. A relaxation stops, often at its first step in the second functional, once it is predicted to gain under 4 meV more in the first or 8 meV in the second, and that gain is counted. One that runs out of steps may have up to 50 meV left. The size correction (after Kumagai and Oba) uses a static permittivity of 4.5 to 5.7 by axis. Of three sites it is on the one that is lowest at a charge of 0, by 0.00 and 0.02 eV in PBEsol. Its other charges were started only there, and on another site its levels may differ. Of the four sites that Rb has, only three were calculated.", "The band edges are HSE06's, by our DFT code, 7.4 eV apart. Aligned by the mean electrostatic potential, HSE06's valence-band top lies 0.85 eV below r²SCAN's, and its conduction-band bottom 0.31 eV above r²SCAN's, whose gap is 6.22 eV with the supercell's settings. Unless it is said below, a deep level stays put while those edges move, so its depth changes by that edge's shift.", "The defect's levels aren't settled, since at a charge of +2 a run didn't finish or didn't settle.", "The study goes on without counting those runs of the defect, so none of the numbers below is settled. That leaves no calculated state at a charge of +2, though one there may be stable. It may lie far lower, so any formation energy below may be far too high, and any charge beyond those that were calculated is a guess. As the Fermi level rises through the gap, the defect's charge goes from +1 to 0. (+1/0) lies 1.31 eV above the valence-band top and 6.06 eV below the conduction-band bottom: its hole traps itself on a pair of O that were 2.42 Å apart. That comes from the closed shell's own orbital, counted from the band edge, which avoids the self-interaction that spreads such a carrier. This level moves with that edge, so HSE06's shift is no part of its depth. This study doesn't try the perfect crystal, which may trap a hole as deeply by itself.", "At a charge of 0, it has 10 O at 2.86 to 3.47 Å, 3 H at 3.41 to 3.53 Å and 1 S at 3.47 Å, where Rb had 10 O at 2.93 to 3.51 Å, 3 H at 3.39 to 3.57 Å and 1 S at 3.55 Å. At a charge of +1 the defect has the trapped hole. It is shared by two O, which close from 2.42 to 2.22 Å and hold 48% and 44% of its orbital. Another bond of 1.56 Å, between one H and one O, shortens by 0.54 Å. Farther out, one H at 2.49 Å moves most, by 0.60 Å.", "Formation energy, not settled: 0.03 eV with the Fermi level in mid-gap (−1.28 eV at the valence-band top and 0.03 eV at the conduction-band bottom), under the conditions of growth that favour the defect most, with chemical potentials, counted from the elements at 0 K, of −3.68 eV for K and −3.67 eV for Rb, in equilibrium with solid KHSO₄ from the Materials Project. Where the energy is below zero, the defect would form until it had moved the Fermi level.", "At a charge of +1 the defect can capture an electron from the conduction-band bottom, which frees 6.06 eV. Its luminescence isn't settled, since its levels aren't, so these numbers are only for information. The atoms then move, by 5.2 amu^½ Å in mass-weighted distance, and give 1.89 eV to phonons, so the emission peaks at 4.16 eV. Of that relaxation, 0.39 eV is the correction for the cell's size, mostly for the ions' polarisation beyond it. The motion and its forces are only those within the cell. By the forces that set off that motion, the phonons' mean energy is 90 meV, and so the Huang–Rhys factor is 21. That makes the band 0.97 eV wide at half its height in the cold, and 1.00 eV at 300 K. The two states' parabolas cross 2.3 eV up, which is the classical barrier to capture without light. Any error in HSE06's gap passes into these energies.", "At a charge of +2 at least one starting structure didn't settle, or rearranged the whole cell, and is left out."], "on_the_method": {"known_error": "This sort of defect wasn't checked systematically, but donors' levels deeper than 0.1 eV were 0.4 eV from measured ones on average, and anion vacancies' 0.6 eV; formation energies were 0.5 eV off for Schottky and Frenkel pairs, nearly all in halides, and a like calculation of neutral oxygen vacancies was 0.8 eV off."}}, "run_times": {"this_property": ["Our DFT code, r²SCAN single point (56 atoms, 15 k-points): 24 s on 16 vCPUs (Intel Xeon).", "Our DFT code, HSE06 single point (56 atoms, 12 k-points): 4.9 min on 32 vCPUs (Intel Xeon).", "Our DFT code, r²SCAN single point with band energies (56 atoms, 36 k-points, bands at 4 k-points): 26 s on 16 vCPUs (AMD EPYC).", "Our DFT code, r²SCAN DFPT Γ-point phonons, permittivity and Born charges with their ground state (56 atoms, 15 k-points, further k-points of its own for the field's response): 13 min on 16 vCPUs (Intel Xeon).", "pydefect, finite-size charge corrections, 18 runs: 2 to 4 s each on 4 vCPUs, summing to 53 s.", "Its runs, timed or not, include those on the perfect crystal, and any on an element, but not those behind its hull of competing phases."]}}